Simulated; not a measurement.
{"formula": "CaGdPt2", "space_group": "P4/mmm", "property": "electric field gradients and quadrupole couplings", "method": {"name": "r²SCAN", "program": "dft", "known_error": "In our tests on 74 crystals, none a known magnet or with a U, 83 quadrupole couplings lay typically 10% from the measured ones, but small ones can be far off, and in four salts with nearly degenerate d orbitals Fe's Mössbauer splittings were mostly 1.6 to 3 times too large."}, "notes": ["Spin–orbit coupling is left out, which can move the gradients at and beside Gd and Pt. In our tests it moved some heavy elements' by next to nothing, and Bi's in Bi₂Se₃ by over half.", "The gradients are those of the magnetic state, whose order, uneven filling of the orbitals or slight distortion can give a site a gradient or an asymmetry that the structure's symmetry forbids.", "The remaining notes are on the crystal's structure and ground state.", "r²SCAN can choose the wrong magnetic order in a metal."], "caution": "Some of these results are doubtful; see the notes after them.", "values": {"sites": null}, "structure": {"cell": {"a": 3.499, "c": 7.014}, "sites": [["Ca", "1a", 0, 0, 0], ["Gd", "1b", 0, 0, 0.5], ["Pt", "2h", 0.5, 0.5, 0.2657]], "relaxed_in": "r²SCAN", "starting_structure": "a calculated one from the Alexandria database"}, "ground_state": {"method": "r²SCAN", "program": "dft", "energy_above_hull_meV_per_atom": 33, "magnetic_order": "antiferromagnetic", "kind_of_order_is_decided_in_this_method": false}, "notes_on_the_results": {"notes": ["The gradients are for atoms at rest. Vzz is the tensor's principal value of largest size, in 10²¹ V/m², and η its asymmetry. None is given as a value, since a gradient at Pt didn't settle.", "The gradient at Pt didn't settle, since its Vzz of about −2.47 changes by 0.79 on a coarser mesh of k-points.", "Vzz at other sites: Ca −0.07 to −0.05, Gd +2.68.", "At another element's site that isn't called unsure, a coarser mesh of k-points may change the gradient by up to a quarter, or by 0.04 × 10²¹ V/m² where it is small.", "The remaining notes are on the crystal's structure and ground state.", "The crystal lies 33 meV per atom above another structure of this formula, one built by analogy with a form of GdLuPt₂, in space group Pmn2_1.", "The magnetic order is undecided, since the lowest states are too close to rank with confidence."]}, "run_times": {"this_property": ["r²SCAN single point with electric field gradients, 2 runs (16 atoms, spin-polarised, 800 eV cutoff): 2.9 min (256 k-points) and 8.1 min (676 k-points) on 16 vCPUs (Intel Xeon)."]}}